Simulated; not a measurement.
{"material": "amorphous Zr₇₀Y₃₀", "family": "amorphous metals", "design": {"base": "Zr", "second": "Y", "second_percent": 30, "third": null, "third_percent": 0, "fourth": null, "fourth_percent": 0}, "nominal_atomic_percent": {"Y": 30.0, "Zr": 70.0}, "method": "One cell of this glass, which learned potentials quenched from the melt and DFT then relaxed. One cell's values scatter about the glass's. So fast a quench leaves more disorder than a real glass has, and the composition may really crystallise or unmix. VASP then calculated the cells in r²SCAN at one k-point, without spin. A cell counts as relaxed if no force is over 0.15 eV/Å. For the moduli, our DFT code relaxed the atoms of this cell further, to a tolerance of 0.01 eV/Å, in r²SCAN at one k-point, at VASP's volume and with spin treated as in VASP. Atoms moved by up to 0.37 Å, so the moduli are of a slightly different structure from the other values'. Our DFT code then relaxed the atoms again under each of six strains, at ±1%. A cell gives no moduli if an atom then moves by over 0.15 Å. One k-point is coarse for a metal, so a finer mesh could move the moduli either way. The moduli are Voigt's averages, an upper bound. Neighbours are counted within the mean of their solid-angle shells, and their means are over the atoms. The mean bond length averages each kind of bond's median. The formation energy is from the elements' crystals and molecules, whose runs had their own cutoff and k-meshes, with no correction.", "check_against_measurements": {"summary": "Against measurements on amorphous metals, this method's mean error, and its root-mean-square error in a change, were: density 3% high and 9% (31 cases); Young's modulus 9% low and 17% (58 cases, and 2 with no value). Over amorphous materials of all sorts, they were 1% high and 2% for 50 bond lengths, and 1% high and 13% for 53 coordination numbers. No formation energy or thermal conductivity was compared. Magnetisations were compared almost only for alloys rich in Fe, Co and Ni. The spins start parallel, so a dilute alloy can keep a moment here and really be no ferromagnet, as Co₄₅Y₅₅ did, with 0.12 T. Moduli for which DFT relaxed the atoms under strain, as here, weren't compared with measurements. In those that were, a learned potential proposed how the atoms shift, which relaxes them less fully, and so gives stiffer values. So this record's method is probably further below measured moduli, on average, than that comparison shows.", "properties": {"density": {"bar": "missed, with an error in a change of 9%, against a bar of 5.5% and 80% for predicting no change", "least_change_taken_as_resolved": "10%"}, "Young's modulus": {"bar": "unchecked", "least_change_taken_as_resolved": "22%"}}}, "atoms_in_the_cell": {"Y": 30, "Zr": 70}, "density_g_per_cm3": 5.807, "youngs_modulus_gpa": 50.687, "mean_coordination": 12.0, "mean_bond_length_angstrom": 3.315, "formation_energy_ev_per_atom": 0.168, "bulk_modulus_gpa": 65.393, "shear_modulus_gpa": 18.488, "failures": [], "structure_from_the_learned_potential": {"cubic_cell_side_angstrom": 13.768, "positions_angstrom": {"Y": [[11.238, 6.451, 10.837], [7.72, 5.05, 1.873], [0.017, 1.73, 8.632], [5.655, 10.364, 3.508], [1.389, 9.427, 0.364], [4.634, 11.955, 7.485], [4.555, 1.6, 12.287], [5.284, 7.363, 0.248], [8.146, 8.292, 1.77], [4.501, 3.562, 1.411], [7.212, 12.749, 5.849], [8.638, 8.242, 9.257], [9.406, 0.527, 8.475], [2.984, 6.656, 8.938], [4.495, 7.75, 6.0], [12.694, 1.843, 0.737], [2.494, 3.362, 10.049], [10.102, 11.336, 6.873], [13.46, 10.406, 4.225], [8.168, 7.191, 5.133], [0.919, 10.806, 10.899], [11.341, 10.141, 1.416], [13.659, 5.043, 8.25], [9.48, 2.331, 2.055], [12.543, 5.514, 5.117], [0.925, 6.522, 11.735], [11.162, 12.836, 3.592], [0.885, 7.906, 6.15], [2.571, 13.624, 9.901], [10.058, 13.266, 0.387]], "Zr": [[2.895, 10.553, 5.336], [9.287, 12.453, 11.127], [10.925, 7.142, 0.397], [3.782, 5.115, 12.38], [5.735, 3.415, 9.469], [13.109, 5.017, 0.226], [12.027, 2.238, 3.996], [11.27, 2.94, 6.756], [7.914, 13.206, 2.832], [6.338, 12.676, 12.244], [3.568, 8.49, 11.52], [3.278, 1.409, 7.354], [6.282, 4.478, 4.977], [0.972, 2.878, 5.681], [10.931, 3.335, 9.571], [10.235, 5.685, 7.646], [13.587, 7.2, 2.436], [9.529, 4.268, 4.722], [2.328, 5.608, 4.366], [7.289, 1.225, 0.302], [11.042, 1.145, 11.657], [4.305, 11.227, 10.713], [1.73, 3.088, 13.397], [5.874, 1.904, 6.411], [9.219, 1.284, 5.212], [6.445, 1.802, 3.405], [11.269, 8.413, 6.842], [3.669, 2.84, 4.352], [7.61, 11.202, 0.757], [6.612, 9.547, 11.832], [5.049, 6.484, 3.166], [13.705, 12.494, 1.195], [1.468, 12.737, 6.848], [5.783, 6.39, 10.647], [10.063, 4.005, 12.897], [2.443, 11.759, 2.512], [12.362, 12.989, 9.519], [2.428, 9.862, 8.344], [7.377, 11.309, 9.192], [0.832, 3.726, 2.661], [12.285, 0.017, 6.33], [5.043, 13.34, 1.461], [11.091, 5.071, 2.296], [4.608, 10.537, 0.106], [13.114, 3.453, 11.476], [2.63, 12.684, 13.273], [7.161, 9.767, 6.626], [0.335, 0.462, 11.986], [13.257, 10.663, 7.585], [11.254, 10.202, 9.807], [2.273, 0.982, 1.826], [8.428, 4.769, 10.23], [8.332, 6.739, 12.557], [6.8, 4.082, 12.609], [2.36, 6.079, 1.191], [2.763, 8.471, 3.19], [3.752, 4.345, 6.943], [7.985, 1.75, 11.141], [12.519, 8.87, 12.327], [10.907, 7.91, 3.665], [13.474, 8.164, 9.157], [8.311, 3.342, 7.504], [0.682, 0.072, 4.106], [5.909, 0.402, 9.305], [6.648, 5.926, 7.774], [12.024, 11.856, 12.299], [9.612, 9.666, 12.48], [8.929, 10.357, 3.946], [3.917, 13.529, 4.558], [5.442, 8.911, 8.97]]}}, "structure_relaxed_by_dft": {"cubic_cell_side_angstrom": 13.73, "positions_angstrom": {"Y": [[11.061, 6.611, 10.653], [7.526, 4.821, 1.803], [0.152, 1.798, 8.404], [5.604, 10.19, 3.45], [1.432, 9.38, 0.294], [4.737, 11.999, 7.54], [4.51, 1.602, 12.223], [5.249, 7.69, 0.513], [8.491, 7.914, 1.838], [4.398, 3.52, 1.34], [7.158, 12.637, 5.632], [8.521, 8.17, 9.303], [9.309, 13.678, 8.066], [2.829, 6.764, 8.851], [4.681, 7.644, 6.073], [12.765, 1.277, 0.833], [2.485, 3.531, 10.102], [10.3, 10.873, 6.212], [13.559, 10.555, 4.327], [8.292, 7.241, 5.163], [0.941, 10.912, 10.955], [11.462, 9.957, 1.469], [13.603, 5.071, 8.176], [9.637, 2.275, 1.851], [12.596, 5.42, 5.016], [0.693, 6.549, 12.04], [11.133, 12.93, 3.561], [0.75, 7.951, 6.177], [2.468, 13.625, 9.907], [9.759, 12.875, 0.461]], "Zr": [[3.072, 10.372, 5.472], [9.361, 12.388, 11.167], [11.248, 7.011, 13.69], [3.846, 5.329, 12.514], [5.706, 3.347, 9.257], [12.828, 4.465, 0.463], [12.132, 2.463, 3.679], [11.354, 2.618, 6.415], [7.589, 13.153, 2.629], [6.398, 12.661, 12.29], [3.49, 8.43, 11.44], [3.371, 1.382, 7.381], [6.339, 4.446, 5.177], [1.143, 2.956, 5.617], [10.831, 2.629, 9.392], [10.325, 5.232, 7.696], [13.459, 7.213, 2.25], [9.529, 4.313, 4.635], [2.404, 5.705, 4.629], [7.298, 1.336, 0.183], [10.885, 1.333, 12.038], [4.214, 11.255, 10.764], [1.761, 3.358, 13.282], [5.898, 1.787, 6.386], [9.056, 1.317, 4.91], [6.375, 1.847, 3.325], [11.214, 8.055, 7.195], [3.738, 2.948, 4.326], [7.369, 10.791, 0.771], [6.506, 9.578, 11.77], [4.972, 6.279, 3.244], [0.111, 12.174, 1.468], [1.529, 12.566, 6.887], [5.633, 6.257, 10.458], [9.879, 4.245, 12.962], [2.596, 11.758, 2.679], [12.208, 13.231, 9.602], [2.474, 9.917, 8.464], [7.443, 11.284, 9.243], [0.955, 3.864, 2.733], [12.39, 13.425, 6.443], [4.86, 13.531, 1.41], [10.896, 5.392, 2.34], [4.428, 10.765, 0.092], [12.809, 3.817, 11.307], [2.376, 12.961, 13.298], [7.222, 9.797, 6.628], [0.28, 1.023, 11.743], [13.233, 10.6, 7.73], [10.877, 10.431, 9.437], [2.154, 1.134, 1.964], [8.522, 4.543, 10.177], [8.178, 6.725, 12.547], [6.76, 3.984, 12.418], [2.34, 6.147, 1.289], [2.707, 8.519, 3.196], [3.734, 4.353, 7.013], [8.031, 1.58, 10.797], [12.29, 9.334, 12.062], [11.118, 8.145, 4.1], [13.446, 8.149, 9.284], [8.405, 3.031, 7.488], [0.729, 0.137, 4.268], [5.859, 0.427, 9.334], [6.887, 5.805, 7.765], [12.262, 12.36, 12.493], [9.469, 9.525, 12.539], [8.757, 10.426, 3.562], [3.972, 13.561, 4.562], [5.43, 8.969, 8.965]]}}, "run_times": ["tight r²SCAN relaxation in our DFT code, 6 runs (100 atoms): 61 to 92 s each on 16 vCPUs (AMD EPYC).", "r²SCAN relaxations in our DFT code at a strain of each sign, 23 runs (100 atoms): 59 to 522 s each on 16 vCPUs (AMD EPYC, Intel Xeon)."]}